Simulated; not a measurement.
{"fragment": "SiHI2", "formula": "SiHI2", "covered_by": "I*, 6 in the cell, or 5.7 a nm²", "face": "δ-Ni₂Si(100)", "about": "Part of a network of reactions for the thermal atomic layer deposition of Ni2Si on itself. The slab was cut from the crystal at rev-vdW-DF2's lattice (a = 5.016, b = 3.715, c = 7.040 Å), and is 6.9 Å thick, with its lowest 44% of atoms held and Ni outermost. In rev-vdW-DF2 it had the lowest surface energy, by only 1 to 3%, of 57 endings of 9 low-index faces that aren't polar, each in its smallest cell, at chemical potentials midway between those of the film's equilibria with its two neighbouring solids. In rev-vdW-DF2's tests of this slab with Cl, CO and an adatom, a finer k-mesh than the energies' moved an energy of adsorption by up to 0.007 eV (0.5%), a wider cell (where the site was the same) by 0.009 eV (0.7%), and more held layers by 0.07 eV (5.0%), where the percentages are of those energies' mean size. The film is taken to be this form of the crystal, though it may grow in another, or be amorphous.", "method": "Plane-wave PAW DFT in our DFT code. rev-vdW-DF2 made the structures and vibrations, from starts that learned potentials proposed, and r²SCAN+rVV10, optB88-vdW and RPBE are single points on those structures. optB88-vdW is close kin to rev-vdW-DF2, so their agreement shows little. RPBE has no dispersion, so it binds large fragments too weakly, to the slab and to each other. A star marks what is adsorbed. Energies are electronic, with no zero-point energy unless they say so. PET-MAD ran with D3 dispersion. The slab is Ni48Si24, with its lowest 32 atoms held, in a cell of 1.05 nm² by 25 Å, with a dipole correction. Its k-mesh is 2×2 shifted for structures and 3×3 for energies, which are extrapolated from a Gaussian smearing of 0.2 eV. Each energy had a search for lower electronic states. rev-vdW-DF2's also tested for a magnet, and the other methods have spin only where it found one. In a bond or a structure the slab's atoms are marked (s) and the layer's (l), and z is from the slab's highest atom under the layer alone. Atoms count as bonded within 1.22 times the sum of their covalent radii plus 0.1 Å, and hollows of different stacking aren't told apart. Wavenumbers are with the slab held still, so by the reduced mass the stretch of a bond to one of its atoms is too low, by up to about half where that atom is much the lighter. The layer is held still too, so the stretch of a heavy atom's bond to one of its light atoms can be several times too low. The layer's copies are spectators, and whatever the equation names is added to them. Every structure has that same count, which stay whole on the slab but are arranged anew, and its energy is taken against the layer alone, as its own search arranged it, which needn't be the lowest way. What is added can squeeze the spectators into the rest of a small cell, which can cost more than on a wide face at this coverage. Only a metal atom that is added, bare or in a complex, may bond to spectators, and not if one of its ligands is their like. Any other bond to one counts as another species, and so as another step. Whether such a layer would form, or last at a process's temperature, isn't tested here.", "the_layer_alone_in_rev-vdW-DF2": {"copies_by_their_bonds": {"I to 1 Ni and 1 Si": 4, "I to 2 Ni": 2}}, "known_errors": ["Against 9 binding energies of H, O and small molecules on Ru, Rh and Ir, derived from measurements, the mean absolute error was 0.33 eV (29% of the mean size) in rev-vdW-DF2, 0.49 (43%) in r²SCAN+rVV10, 0.33 (29%) in optB88-vdW and 0.29 (25%) in RPBE. In rev-vdW-DF2, all of them were too strong. RPBE's error is mostly that of NH₃ and two alkanes, which it binds too weakly or not at all. In rev-vdW-DF2, 7 differences between them of over 0.2 eV (0.61 on average) were 25% off, and 100% had the right sign. So rev-vdW-DF2 missed our pass mark (0.2 eV and 25%, with differences under 50% off and 85% right in sign). Trends between faces are barely tested. No measured case had a halogen, a precursor or a large ligand, or was on Mo or a compound.", "That check is of clean faces. Among spectators only two values were checked, water's binding among O on Ru and CO's barrier to burning among O on Rh (with 0.44 of a layer, against the measured 0.5), and the mean absolute error was 0.18 eV (20% of the mean size) in rev-vdW-DF2, 0.33 (37%) in r²SCAN+rVV10, 0.18 (21%) in optB88-vdW and 0.27 (30%) in RPBE. These are too few for a pass.", "A lower arrangement may exist. A fragment that is no step's reactant has seldom had such a start.", "Of 161 random states and tops on covered faces, a search twice as long from another seed found one lower by over 0.1 eV for 29 (18%), by 1.12 eV at most, and only a higher one for 25. It found one for 1 of the 2 that had none.", "In 14 random cases with no spin in the narrower cells, VASP's r²SCAN+rVV10 gave the saddles' heights over their two ends within 0.008 eV of this program's on average (1.0% of their mean size), and 0.04 eV at worst."], "search": "The learned potential PET-MAD relaxed 64 starts, and then 32 changes to the lowest. Some were set aside, as it bonded to a spectator (23 starts); it broke up (6 starts); two spectators came within bonding distance (3 starts). Another learned potential relaxed the lowest again. DFT relaxed 4 of the proposed structures.", "reaction": "2 HI(g) + SiH4(g) → SiHI2* + 2.5 H2(g)", "its_energy_eV": {"covered": {"rev-vdW-DF2": -2.61, "r²SCAN+rVV10": -2.62, "optB88-vdW": -2.59, "RPBE": -0.62, "range": "2.00 eV, 95% of their mean size (0.03 eV without RPBE)", "signs": "agree"}, "clean": {"rev-vdW-DF2": -3.98, "r²SCAN+rVV10": -4.37, "optB88-vdW": -3.83, "RPBE": -2.77}}, "rise_from_the_clean_face_eV": {"rev-vdW-DF2": 1.37, "r²SCAN+rVV10": 1.76, "optB88-vdW": 1.24, "RPBE": 2.15, "range": "0.91 eV, 56% of their mean size (0.52 eV without RPBE)", "signs": "agree"}, "in_rev-vdW-DF2": {"bonded": "I to 1 Ni; Si to 1 Ni", "bonded_on_the_clean_face": "I to 1 Ni (×2); Si to 3 Ni", "bonds_to_the_slab_Å": {"I1–Ni(s)": [2.57], "Si2–Ni(s)": [2.27]}, "own_bonds_Å": {"I1–Si2": 2.68, "Si2–H3": 1.49, "Si2–I4": 2.56}, "bader_charge_e": -0.0, "bader_charges_e": {"I1": -0.26, "Si2": 1.31, "H3": -0.63, "I4": -0.42}, "work_function_eV": {"the_layer_alone": 5.16, "with_it": 5.27}, "wavenumbers_cm-1": "45 54 62 66 85 108 192 228 324 568 778 2123", "to_the_nearest_spectators_Å": ["I4–I(l) 3.69", "I4–I(l) 3.71", "Si2–I(l) 3.72"], "structure_Å": "I1 0.00 0.00 2.05; Si2 -2.09 1.67 1.87; H3 -3.02 0.87 2.71; I4 -1.47 3.14 3.87; Ni(s) 0.21 -0.49 -0.47; Ni(s) -2.44 2.04 -0.34; I(l) -1.25 6.11 1.69; I(l) 1.52 3.55 1.72; I(l) -3.51 -1.76 1.64"}, "doubts": ["Some of these results are doubtful; see the notes after them."], "notes_on_the_results": {"doubts": ["In rev-vdW-DF2 1 of 6 starts of SiHI2* on the clean face didn't stay as they were. The lowest of those became SiHI* + I*, 0.05 eV below the given state, which may be short-lived."]}, "run_times": ["a search for a fragment's layers with the learned potential PET-MAD (82 atoms): 1,012 s on 16 vCPUs (AMD EPYC).", "anneals by molecular dynamics, and relaxations with a learned potential, and not DFT (78 atoms): 115 s on one shared H100.", "relaxations with a learned potential, and not DFT, 2 runs (78 to 82 atoms): 1 s each on one shared H100.", "rev-vdW-DF2 relaxation of a slab in our DFT code, 9 runs (78 to 82 atoms): 66 to 428 s each on 16 vCPUs (AMD EPYC, Intel Xeon).", "rev-vdW-DF2 single point on a slab in our DFT code, with a search for lower electronic states, 4 runs (78 to 82 atoms): 25 to 528 s each on 16 vCPUs (AMD EPYC, Intel Xeon).", "a search for a fragment's poses with the learned potential PET-MAD (76 atoms): 546 s on 16 vCPUs (AMD EPYC).", "a search for a fragment's poses among spectators with the learned potential PET-MAD (82 atoms): 281 s on 16 vCPUs (AMD EPYC).", "r²SCAN+rVV10 single point on a slab in our DFT code, with a search for lower electronic states, 2 runs (78 to 82 atoms): 127 to 371 s each on 16 vCPUs (AMD EPYC, Intel Xeon).", "optB88-vdW single point on a slab in our DFT code, with a search for lower electronic states, 2 runs (78 to 82 atoms): 42 to 61 s each on 16 vCPUs (AMD EPYC, Intel Xeon).", "RPBE single point on a slab in our DFT code, with a search for lower electronic states, 2 runs (78 to 82 atoms): 35 to 38 s each on 16 vCPUs (AMD EPYC).", "rev-vdW-DF2 force constants of an adsorbate by finite differences in our DFT code (82 atoms): 495 s on 16 vCPUs (Intel Xeon)."]}